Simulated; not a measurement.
{"formula": "NbO2Br", "space_group": "Pnma", "property": "electric field gradients and quadrupole couplings", "method": {"name": "r²SCAN+rVV10", "program": "dft", "known_error": "In our tests on 74 crystals, 83 quadrupole couplings of various elements lay typically 10% from the measured ones, and within 25% four times in five, though small ones can be far off."}, "notes": ["The gradients are for atoms at rest. Vzz is the tensor's principal value of largest size. A coupling is the size of eQVzz/h, for the isotope's tabulated quadrupole moment Q (Stone, IAEA, INDC(NDS)-0833, 2021). A site's number counts its element's sites in the structure's order.", "The remaining notes are on the crystal's structure and ground state.", "The gap in r²SCAN+rVV10 is typically 20 to 30% too narrow, by our tests."], "caution": "Some of these results are doubtful; see the notes after them.", "structure": {"cell": {"a": 19.38, "b": 3.678, "c": 3.883}, "sites": [["Nb", "4c", 0.0734, 0.25, 0.0374], ["O", "4c", 0.0814, 0.25, 0.4982], ["O", "4c", 0.4663, 0.25, 0.4846], ["Br", "4c", 0.3205, 0.25, 0.4943]], "relaxed_in": "r²SCAN+rVV10", "starting_structure": "a calculated one, made by putting other elements into a structure from the Materials Project or the Crystallography Open Database and relaxing it with the learned potential PET-OMat"}, "values": {"sites": {"Nb": {"Vzz_1e21_V_per_m2": -15.0, "asymmetry": 0.93, "isotope": "93Nb", "quadrupole_coupling_size_MHz": 116, "highest_NQR_line_MHz": 17.9}, "O1": {"Vzz_1e21_V_per_m2": 1.37, "asymmetry": 0.48, "isotope": "17O", "quadrupole_coupling_size_MHz": 0.85, "highest_NQR_line_MHz": 0.245}, "O2": {"Vzz_1e21_V_per_m2": -3.87, "asymmetry": 0.44, "isotope": "17O", "quadrupole_coupling_size_MHz": 2.39, "highest_NQR_line_MHz": 0.694}, "Br": {"Vzz_1e21_V_per_m2": -25.4, "asymmetry": 0.22, "Vzz_axis": "along c", "isotope": "79Br", "quadrupole_coupling_size_MHz": 189, "highest_NQR_line_MHz": 95.5}}}, "ground_state": {"method": "r²SCAN+rVV10", "program": "dft", "energy_above_hull_meV_per_atom": 0, "magnetic_order": "none"}, "notes_on_the_results": {"notes": ["By Löwdin's projections, Br's p orbital along the axis of Vzz holds 1.91 electrons, and the two across it 1.70 each on average. These counts move charge from anions to cations, so they compare only between sites with like neighbours, and to about 0.03 electron. In our tests such counts followed large changes of a gradient, but not always those of about 10%.", "Where the asymmetry is near 1, Vzz's sign and axis say little."]}, "run_times": {"this_property": ["r²SCAN+rVV10 single point with electric field gradients (16 atoms, 160 k-points): 8 s on 16 vCPUs (Intel Xeon).", "r²SCAN+rVV10 single point (16 atoms, 160 k-points): 6 s on 16 vCPUs (AMD EPYC).", "Together these used 3.7 vCPU-minutes."]}}